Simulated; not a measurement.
{"formula": "CaCoRu2B2", "space_group": "Cmmm", "property": "plasma frequency and Fermi velocity", "method": {"name": "r²SCAN", "program": "The DFT code and BoltzTraP2 26.3.1", "known_error": "In our tests on 28 metals, its plasma frequencies missed the measured ones by 13% in the median and were mostly too high, most of all in the magnets Fe and FeSn, at 1.7 and 2.6 times the measured."}, "notes": ["BoltzTraP2 interpolated the bands from 1584 irreducible k-points. The sums over the Fermi surface are at 300 K, without spin–orbit coupling. The plasma frequency is Drude's, unscreened. All electrons are taken to have one mean free path λ, which isn't calculated. Correlations that make electrons heavier are left out.", "These are the figures of the magnetic order that is given, and can change much with that order.", "The remaining notes are on the crystal's structure and ground state.", "r²SCAN puts the magnetic metals Cr, Fe and Co too low in energy beside many of their compounds, so one that has been made can seem unstable, most of all where that element is among its competing phases.", "r²SCAN can give a metal moments that are too large, or that the real one lacks, and can choose the wrong order."], "structure": {"cell": {"a": 5.712, "b": 8.91, "c": 2.968}, "sites": [["Ca", "2a", 0, 0, 0], ["Co", "2c", 0.5, 0, 0.5], ["Ru", "4f", 0.25, 0.25, 0.5], ["B", "4i", 0, 0.3235, 0]], "relaxed_in": "r²SCAN", "starting_structure": "a calculated one, made by putting other elements into a structure from the Materials Project or the Crystallography Open Database and relaxing it with the learned potential PET-OMat"}, "values": {"plasma_frequency_eV": 3.29, "rms_fermi_velocity_1e5_m_per_s": 3.3, "resistivity_times_mean_free_path_1e-16_ohm_m2": 17.2, "lowest_plasma_frequency_eV": 2.91, "highest_plasma_frequency_eV": 3.47, "resistivity_times_mean_free_path_along_best_axis_1e-16_ohm_m2": 15.0, "resistivity_times_mean_free_path_along_worst_axis_1e-16_ohm_m2": 22.0}, "ground_state": {"method": "r²SCAN", "program": "dft", "energy_above_hull_meV_per_atom": 60, "magnetic_order": "antiferromagnetic"}, "notes_on_the_results": {"notes": ["The plasma frequency is 3.47 eV along a, 3.45 along c and 2.91 along b, with a root mean square of 3.29. On their own k-mesh, these sums have 0.48 states per eV and atom at the Fermi level.", "The resistivity times λ is 15.0 × 10⁻¹⁶ Ω m² along c, 16.0 along a and 22.0 along b, with a harmonic mean of 17.2.", "The remaining notes are on the crystal's structure and ground state.", "Against the structure on which the magnetic orders were first compared, the lowest one's relaxation shifts atoms by up to 0.05 Å."]}, "run_times": {"this_property": ["r²SCAN single point with band energies, 9 runs (12 atoms, 576 k-points, spin-polarised): from 30 s (bands at 245 k-points) to 51 s (bands at 600 k-points) on 16 vCPUs (AMD EPYC), summing to 6.0 min.", "BoltzTraP2, band interpolation and Boltzmann transport, 4 runs (12 atoms): from 4 s (10 bands, 99 irreducible k-points) to 19 s (12 bands, 1,584 irreducible k-points) on 4 vCPUs (AMD EPYC), summing to 34 s.", "Together these used 99 vCPU-minutes."]}}